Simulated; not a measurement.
{"formula": "K4ZrTe4", "space_group": "P4_2/nmc", "property": "lattice thermal conductivity", "of": {"temperature_K": 600}, "method": {"name": "the phonons' Boltzmann equation with three-phonon, four-phonon and isotope scattering, and wave-like tunnelling between branches, on forces from r²SCAN+rVV10", "program": "The DFT code, phono3py 4.13 and FourPhonon 1.3, with our own scripts for the force constants", "known_error": "In our tests near 300 K, some in PBEsol, crystals that were too anharmonic for this method or had imaginary modes came out at 0.3 to 4 times the measured value."}, "notes": ["The crystal is taken as perfectly ordered, and any mixing of its elements on one kind of site, as in a solid solution, would usually lower the conductivity, and greatly if their masses differ widely.", "Wavevectors q are in the reciprocal axes of the conventional cell.", "The values leave out spin–orbit coupling.", "The remaining notes are on the crystal's structure and ground state.", "The gap in r²SCAN+rVV10 is typically 20 to 30% too narrow, by our tests."], "caution": "Some of these results are doubtful; see the notes after them.", "values": {"conductivity_W_per_m_K": null}, "structure": {"origin_choice": 2, "cell": {"a": 9.932, "c": 7.55}, "sites": [["K", "8g", 0.25, 0.0253, 0.5837], ["Zr", "2a", 0.75, 0.25, 0.75], ["Te", "8g", 0.25, 0.5232, 0.0449]], "relaxed_in": "r²SCAN+rVV10", "starting_structure": "a calculated one from the Alexandria database"}, "ground_state": {"method": "r²SCAN+rVV10", "program": "dft", "energy_above_hull_meV_per_atom": 0, "magnetic_order": "none"}, "notes_on_the_results": {"notes": ["The conductivity isn't settled, since in displacements as large as thermal motion's at 600 K the cubic forces are 33.2% of the harmonic ones, and we trust force constants of the lattice at rest only up to 30%. The fitted force constants give no imaginary phonon.", "Its phonons' widths are on average 13.6% of their frequencies, where we trust this perturbation theory only up to 8%. Without four-phonon scattering, whose calculated rates are unsure once they are so high, the mean width would be 7.1%. The solution itself came to 0.29 W/(m K), as a mean over directions. That and the figures below may be far off, and count as no values. In our tests, crystals that were too anharmonic mostly came out at 0.4 to 0.9 times their measured conductivities, but CuI at 4 times. The force constants were fitted to the forces in 66 randomly displaced supercells, with Born charges found by perturbation theory with r²SCAN.", "By direction, the solution came to 0.30 W/(m K) in the plane of a and b, and 0.25 along c.", "The heat capacity is 0.99 MJ/(m³ K). In displacements as large as classical thermal motion's, the cubic forces are 33% of the harmonic ones. The strongest bonds set that figure, which says little of a loosely held atom. Over all the modes, most of which carry little heat, the phonons' widths are on average 13.6% of their frequencies, and would be 7.1% without four-phonon scattering. Four-phonon collisions make 32% of the scattering of those that carry the heat.", "Half of the heat is carried by phonons below 17 cm⁻¹, and nine tenths below 47, in a spectrum that reaches 246 and whose widest gap runs from 165 to 235. Half is carried by free paths of over 9.7 nm, in modes that hold 0.50% of the heat capacity. Half is carried by phonons that are faster than 1.1 km/s, and half by those that live longer than 6.3 ps. These medians follow whichever modes still carry the heat, so more scattering can raise them.", "By frequency, in steps of 10 cm⁻¹ from zero, the shares of the heat are 20, 38, 16, 11, 5, 3 and 2%, with 4% above 70. By branch, counted from the lowest at each wavevector, the first 6 carry 26, 20, 24, 3, 4 and 3%, and the other 48 together 19%.", "These are the 8 modes with the largest shares of the heat on this mesh of 441 wavevectors, each with its number of equivalent wavevectors, its frequency, speed and lifetime, and their joint share: branch 3 at q = (1/7, 0, 0), ×4, 13 cm⁻¹, 2.6 km/s, 22 ps, 7.9%; branch 3 at q = (1/7, 0, 1/9), ×8, 17 cm⁻¹, 2.4 km/s, 11 ps, 5.8%; branch 1 at q = (1/7, 0, 0), ×4, 5 cm⁻¹, 1.1 km/s, 73 ps, 4.5%; branch 1 at q = (1/7, 1/7, 1/9), ×8, 10 cm⁻¹, 1.2 km/s, 26 ps, 2.8%; branch 2 at q = (1/7, 1/7, 0), ×4, 8 cm⁻¹, 1.1 km/s, 51 ps, 2.6%; branch 2 at q = (0, 0, 1/9), ×2, 5 cm⁻¹, 1.1 km/s, 76 ps, 2.4%; branch 1 at q = (0, 0, 1/9), ×2, 5 cm⁻¹, 1.1 km/s, 76 ps, 2.4%; branch 1 at q = (1/7, 1/7, 0), ×4, 7 cm⁻¹, 1.0 km/s, 51 ps, 2.3%. The modes nearest Γ also stand for the longer waves that the mesh misses, so their shares, and those of the lowest frequencies, depend on the mesh. The four-phonon rates are sampled at random, so the lifetime and share of a mode that is scattered mostly that way can be far off.", "It would be 35% higher without four-phonon scattering, the same with one isotope of each element, and the same by relaxation times. Tunnelling between modes gives 38% of it, or 0.11 W/(m K), which is left out of the shares of the heat above. Our own correction for the longest sound waves, which phono3py's mesh samples poorly, gives 10% of the conductivity. In grains of 100 nm, whose walls scatter every phonon, it is 0.25 W/(m K), or 86% as much. That includes 0.11 W/(m K) of tunnelling, which was calculated again with the walls' scattering added to the modes' widths. Of the heat in those grains, tunnelling aside, half is carried below 19 cm⁻¹ and nine tenths below 52, and the lowest three branches carry 65%. With tunnelling, the conductivity within such a grain is 0.27 W/(m K) along a, 0.27 along b and 0.22 along c. Tunnelling isn't calculated again for the mean values without four-phonon scattering and with one isotope of each element, but is held at 0.11 W/(m K).", "By the fitted force constants, the lowest optical mode at Γ is 20 cm⁻¹, moving the atoms mostly perpendicular to c, with 75% of its kinetic energy on Te and 25% on K; and the lowest mode of the waves that double the cell, at M, is 17 cm⁻¹, moving the atoms mostly along c, with 72% of its kinetic energy on Te, 17% on K and 11% on Zr. Under 40 cm⁻¹ the fit can be off by tens of cm⁻¹, and can hide a weak instability. A mode can be low because its atoms are heavy, so these shares needn't show which atom is held most loosely.", "At 600 K its phonons are strongly damped. Heat then also shifts their frequencies, which is left out, and can change the value by a third or more.", "A separate calculation of its harmonic spectrum, by frozen waves, found no imaginary mode at its own wavevectors."]}, "run_times": {"this_property": ["Drawing of randomly displaced supercells: 1 s on 4 vCPUs (Intel Xeon).", "r²SCAN+rVV10 single point, 70 runs: from 15 s (54 atoms, 4 k-points) to 2.7 min (90 atoms, 2×2×2 k-mesh) on 16 vCPUs (Intel Xeon), summing to 46 min.", "r²SCAN DFPT permittivity and Born charges with their ground state (18 atoms, 24 k-points, further k-points of its own for the field's response): 17 s on 16 vCPUs (Intel Xeon).", "phono3py and FourPhonon, phonon Boltzmann transport with three-phonon scattering and randomly sampled four-phonon processes, after a fit of force constants to given forces (18 atoms, 441 three-phonon q-points): 3.0 min on 16 vCPUs (Intel Xeon).", "Together these used 13 vCPU-hours."]}}